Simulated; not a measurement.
{"formula": "LaPtIn", "space_group": "P-62m", "property": "phonon-limited electrical resistivity", "method": {"name": "Harmonic phonons and their coupling to the electrons by linear response in r²SCAN, without spin–orbit coupling, and then the Boltzmann equation, whose result our own script scales to the converged plasma energy", "program": "dft", "known_error": "In our tests it gave 0.35 to 1.6 times the measured resistivities of 37 compounds, and typically 0.85 times."}, "notes": ["The mesh of phonons stands for a supercell 12 Å wide. The electrons' smearing of 0.4 eV, with which the phonons were calculated, can hide a weak charge-density wave. For the sums over the Fermi surface, the phonons and their coupling were interpolated onto a much denser mesh.", "The resistivity that is given without an axis is the inverse of the conductivity's mean over directions, the mean free path is a mean too, and the plasma energy a root mean square.", "Spin–orbit coupling is left out, which may matter with Pt.", "In our tests on 20 superconductors, λ in r²SCAN was typically 1.5 times the value inferred from experiment."], "caution": "Some of these results are doubtful; see the notes after them.", "values": {"resistivity_300K_microohm_cm": 68, "resistivity_by_axis_300K_microohm_cm": {"a": 87, "c": 48}, "resistivity_rise_300K_percent_per_K": 0.34, "resistivity_77K_microohm_cm": 14, "resistivity_of_8nm_wire_along_best_of_three_axes_300K_microohm_cm": 58, "current_weighted_mean_free_path_300K_nm": 3.4, "drude_lifetime_300K_fs": 6.8, "electronic_thermal_conductivity_by_wiedemann_franz_300K_W_per_m_K": 11, "plasma_energy_eV": 3.2, "plasma_energy_by_axis_eV": {"a": 2.9, "c": 3.9}, "root_mean_square_fermi_speed_1e6_m_per_s": 0.35, "states_of_both_spins_at_fermi_level_per_eV_per_atom": 0.79, "electron_phonon_coupling_lambda": 0.59, "transport_electron_phonon_coupling": 0.61, "phonon_energy_below_which_half_of_the_transport_coupling_lies_meV": 9.6, "phonon_energy_below_which_half_of_the_resistivity_at_77K_lies_meV": 9.3}, "structure": {"cell": {"a": 7.774, "c": 4.129}, "sites": [["La", "3f", 0.4135, 0, 0], ["Pt", "1a", 0, 0, 0], ["Pt", "2d", "1/3", "2/3", 0.5], ["In", "3g", 0.7535, 0, 0.5]], "relaxed_in": "r²SCAN", "starting_structure": "a calculated one from the Materials Project"}, "ground_state": {"method": "r²SCAN", "program": "dft", "energy_above_hull_meV_per_atom": 0, "magnetic_order": "none"}, "notes_on_the_results": {"notes": ["In μΩ cm, the resistivity is 1207 times the transport coupling, λ_tr, over the square of the plasma energy in eV, times 0.98 for how fully 300 K excites the phonons, and times 1.00 for the rest: the current favours the states that scatter least, and the bands change within kT of the Fermi level. The rise with temperature and the value at 77 K are by Ziman's formula, which at 77 K lay 10 to 80% above the full Boltzmann equation in our tests.", "The wire is a square one along c, the best of three directions at right angles, whose walls scatter every electron diffusely. Wires in other directions may differ: in our two tests on cubic metals, they gave up to 7% more in NiAl, and about twice as much in ReO₃.", "The mean free path isn't scaled to the converged plasma energy, and its convergence with the mesh for the Fermi surface wasn't checked. With an eighth of the points on the mesh for the Fermi surface, the resistivity comes out within 1%, and the wire's differs by 2%. The full mesh's density of states is within 3% of the converged one. The phonons' own mesh wasn't refined. At q = (0, 0, 0.5) and q = (0.5, 0, 0.5) in the reciprocal axes of the cell that is given, where a distortion would double the primitive cell, the phonons are merely interpolated, so an instability there could be missed.", "The remaining notes are on the crystal's structure and ground state.", "Learned potentials relaxed some other structures of this formula and put them higher, and DFT didn't calculate them, so one may still be lower."]}, "run_times": {"this_property": ["r²SCAN single point, 2 runs (9 atoms): 8 s (54 k-points) and 23 s (588 k-points) on 4 vCPUs (AMD EPYC).", "r²SCAN relaxation (9 atoms, 225 k-points, 6 steps): 36 s on 4 vCPUs (AMD EPYC).", "r²SCAN relaxation (9 atoms, 588 k-points, 5 steps): 15 s on 16 vCPUs (AMD EPYC).", "r²SCAN DFPT electron–phonon coupling with its ground state, Boltzmann resistivity and Eliashberg equations (9 atoms, 324 k-points, 12-point q-mesh, 6,144-point fine k- and q-mesh): 20 min on 60 vCPUs (Intel Xeon).", "Together these used 21 vCPU-hours."]}}